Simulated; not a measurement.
{"formula": "Na2Y2NpSe6", "space_group": "C2/m", "property": "effective masses", "method": {"name": "r²SCAN+rVV10 without spin–orbit coupling or phonons, as the bare bands' conductivity masses, averaged over each edge's carriers at 300 K", "program": "The DFT code and BoltzTraP2 26.3.1"}, "notes": ["A carrier's mass is the harmonic mean over directions.", "The distance to the next band is the least at one k-point, among the states within 0.1 eV of the edge.", "The moments are held in their order, which a real crystal may have lost at 300 K. Another order, even of nearly the same energy, can halve or double a heavy mass.", "Values are capped at 50 mₑ. A heavier mass is only rough, and the interpolation's noise can make it far too light.", "In reality an actinide's 5f bands are much changed by spin–orbit coupling and by correlation, which are left out, so the figures for any edge that is made of them are only a rough guide.", "The remaining notes are on the crystal's structure and ground state.", "A partly filled 5f shell has several states in r²SCAN, and a calculation can end in one that is up to 0.1 eV per atom above the lowest, with another gap and another ranking of the magnetic orders.", "The ground state's moments on neptunium are the spins alone, without the orbital moments that spin–orbit coupling brings. The real moments on neptunium, and their order, may be quite different, or they may vanish.", "r²SCAN puts the filled 5f levels of neptunium too high and the empty ones too low, so the real gap may be much wider than r²SCAN's.", "With spin–orbit coupling a gap in r²SCAN+rVV10 is usually too narrow, so it needn't be nearer the real one than the gap without.", "r²SCAN+rVV10 can choose the wrong magnetic order, or give one to a crystal that really has none."], "caution": "Some of these results are doubtful; see the notes after them.", "structure": {"cell": {"a": 7.133, "b": 12.327, "c": 7.25, "beta": 109.17}, "sites": [["Na", "4g", 0, 0.1684, 0], ["Y", "4h", 0, 0.3339, 0.5], ["Np", "2c", 0, 0, 0.5], ["Se", "4i", 0.2511, 0, 0.2694], ["Se", "8j", 0.2414, 0.1654, 0.7308]], "relaxed_in": "r²SCAN+rVV10", "starting_structure": "a calculated one from the Alexandria database"}, "values": {"electron_mass_mₑ": 4.7, "electron_masses_by_direction_mₑ": {"along b": 2.1, "along a": 6.5, "normal to the ab plane": "over 50"}, "electron_density_of_states_mass_mₑ": 7.2, "effective_density_of_conduction_states_at_300_K_per_cm3": 4.8e+20, "distance_to_the_next_conduction_band_of_its_spin_eV": 0.0, "hole_mass_mₑ": 7.5, "hole_masses_by_direction_mₑ": {"at 2° from a": 4.1, "along b": 8.6, "at 2° from the normal to the ab plane": 27}, "hole_density_of_states_mass_mₑ": 10, "effective_density_of_valence_states_at_300_K_per_cm3": 8.2e+20, "distance_to_the_next_valence_band_of_its_spin_eV": 0.0}, "ground_state": {"method": "r²SCAN+rVV10", "program": "dft", "energy_above_hull_meV_per_atom": 35, "magnetic_order": "antiferromagnetic"}, "notes_on_the_results": {"notes": ["Electrons: 2.10 mₑ along b, 6.54 along a and 240 normal to the ab plane, with a harmonic mean of 4.74. Their density-of-states mass, with all bands and valleys, is 7.17 mₑ. At the edge's own wavevector, the next band of its spin lies 0.07 eV higher. Among the states within 0.1 eV of the edge, that vertical distance falls to zero.", "The magnetic cell is twice as large as the crystal's primitive cell. That folds the bands, so the next band can be the same one, brought from another wavevector.", "The remaining notes are on the crystal's structure and ground state.", "The spins lie 7.1 Å or more apart and hardly couple, so they would be paramagnetic at all but the lowest temperatures.", "The ground state's band edges weren't searched for again with spin–orbit coupling, so its gap with that may be too wide."], "on_the_method": {"known_error": "We have no test on magnets or on bands as narrow as its electrons' and holes', whose masses depend strongly on the functional, and whose real carriers often hop as small polarons."}}, "run_times": {"this_property": ["r²SCAN+rVV10 single point with band energies, 6 runs (22 atoms, 80 k-points, spin-polarised): from 2.3 min (bands at 1 k-point) to 13 min (bands at 215 k-points) on 16 vCPUs (Intel Xeon), summing to 46 min.", "BoltzTraP2, band interpolation and Boltzmann transport (22 atoms, 22 bands, 472 irreducible k-points): 5 s on 4 vCPUs (AMD EPYC).", "Together these used 12 vCPU-hours."]}}